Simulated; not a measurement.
{"material": "amorphous Ta₁O₂.₁₄N₀.₂₄ on InAs", "family": "amorphous insulators on silicon, germanium and other cubic channels", "design": {"channel": "InAs", "host": "Ta", "guest": null, "share": 0.5, "nitrogen": 0.1}, "what": "one periodic stack of amorphous Ta₁O₂.₁₄N₀.₂₄ and InAs(001), with two interfaces", "formula": "In48Ta44As40N12O104", "method": "A stack is periodic, with two abrupt interfaces on InAs(001), and has no native oxide, interlayer, hydrogen or fixed charge. Both of the channel's faces end in In. The insulator has just enough extra anions to take the electrons of the faces' cut bonds. The insulator was melted and quenched between the faces by the learned potential PET-MAD, with every mass set to 25 u, under restraints that keep the channel whole, its back bonds free of anions, the anions apart and the film unpolarised. Then r²SCAN relaxed it for up to about eight steps at one k-point, with the channel's inner planes held, and lined up the two sides by the potentials at their atoms. The insulator's edges are medians over 6 cells of the glass alone, which PET-MAD quenched and r²SCAN relaxed. They are from PBE0 with 1/ε∞ of exact exchange, in one snapshot of PET-MAD's zero-point and 300 K vibrations. The channel's edges are HSE06's at r²SCAN's lattice, with the valence edge raised as spin–orbit coupling raises r²SCAN's. The code is our DFT code, but for the channel's lattice and spin–orbit shift and the glass's ε∞, which are VASP's.", "check_against_measurements": {"summary": "This method failed its check, against internal photoemission from one group on 12 channels and photoemission from seven groups on silicon. Between channels, a change in the insulator's conduction edge over the channel's valence edge was 0.68 eV off (root mean square), where 0.5 was allowed and predicting no change gives 0.70. A change of insulator was 0.69 eV off for electrons, against 0.64, and 0.87 for holes, against 0.92. Without silica, both were about twice as far off as predicting no change. Against internal photoemission, the conduction edges of insulators other than silica lay 0.5 eV too low on silicon, on average, and 0.5 eV too high on germanium. Barriers for holes were 0.7 eV too high on average, and Al₂O₃'s and HfO₂'s on silicon 0.9 to 2.3 eV too high. Nine of the alloy channels weren't compared, SiGe among them. The channel's gap, which the barrier for electrons subtracts, is unchecked, as are the density, the permittivity and the bonds.", "properties": {}}, "caveats": ["The potential feels no long-range field, and it sets where the ions near the interface end up, and so the interface's dipole. Melting eight pairs again in r²SCAN moved their mean barriers by up to 0.7 eV, and the standard errors leave that out.", "A stack has a gap if r²SCAN gives it over 0.3 eV at its one k-point. The others are averaged in, and the mean is unsound if they are the majority.", "By our own rule, a cell is partly crystallised if its cations' strongest Bragg peak is over half a perfect crystal's. Glassy ones have 0.15 to 0.4 of it, and some lie between.", "The hybrid's gaps of these glasses can miss those of real films by about 2 eV either way. Silica's is 9.9 eV against a measured 8.9 (Afanas'ev and Stesmans, 2000)."], "this_stack": {"electron_barrier_ev": 2.574, "hole_barrier_ev": 1.972, "r2scan_gap_at_one_k_point_ev": 1.315}, "mean_of_all_stacks": {"electron_barrier_ev": 2.483, "hole_barrier_ev": 2.064, "percent_with_a_gap": 100.0}, "partly_crystallised": false, "strongest_bragg_peak_of_the_cations": 0.232, "mean_atom_of_the_channel_faces": {"bonds_to_insulator_anions": 2.25, "bonds_to_insulator_cations": 0.062, "bonds_along_the_face": 0.0, "share_with_under_four_bonds": 0.062}, "largest_force_left_ev_angstrom": 0.22, "quench_ps": 14.1, "structure_from_learned_potential": {"lattice_angstrom": [[12.219, 0.0, 0.0], [0.0, 12.219, 0.0], [0.0, 0.0, 33.6]], "sites_fractional": [["In", 0.9831, 0.9729, 0.4592], ["In", 0.2637, 0.2601, 0.4173], ["In", 0.9935, 0.539, 0.4764], ["In", 0.2322, 0.7203, 0.4497], ["In", 0.501, 0.0621, 0.4671], ["In", 0.7873, 0.2828, 0.4451], ["In", 0.5173, 0.5478, 0.4469], ["In", 0.7566, 0.773, 0.4491], ["As", 0.1116, 0.398, 0.4084], ["As", 0.4001, 0.1121, 0.3998], ["As", 0.1209, 0.8711, 0.4101], ["As", 0.3762, 0.6393, 0.4006], ["As", 0.6248, 0.3852, 0.4109], ["As", 0.8905, 0.1235, 0.4096], ["As", 0.6177, 0.9066, 0.4152], ["As", 0.8874, 0.6321, 0.4131], ["In", 0.0072, 0.2569, 0.3628], ["In", 0.2465, 0.9923, 0.3628], ["In", 0.0005, 0.7502, 0.3627], ["In", 0.2493, 0.5017, 0.3614], ["In", 0.5138, 0.261, 0.3608], ["In", 0.7522, 0.0053, 0.3652], ["In", 0.5136, 0.7711, 0.3639], ["In", 0.758, 0.5071, 0.3654], ["As", 0.125, 0.125, 0.3182], ["As", 0.375, 0.375, 0.3182], ["As", 0.125, 0.625, 0.3182], ["As", 0.375, 0.875, 0.3182], ["As", 0.625, 0.125, 0.3182], ["As", 0.875, 0.375, 0.3182], ["As", 0.625, 0.625, 0.3182], ["As", 0.875, 0.875, 0.3182], ["In", 0.0, 0.0, 0.2727], ["In", 0.25, 0.25, 0.2727], ["In", 0.0, 0.5, 0.2727], ["In", 0.25, 0.75, 0.2727], ["In", 0.5, 0.0, 0.2727], ["In", 0.75, 0.25, 0.2727], ["In", 0.5, 0.5, 0.2727], ["In", 0.75, 0.75, 0.2727], ["As", 0.125, 0.375, 0.2273], ["As", 0.375, 0.125, 0.2273], ["As", 0.125, 0.875, 0.2273], ["As", 0.375, 0.625, 0.2273], ["As", 0.625, 0.375, 0.2273], ["As", 0.875, 0.125, 0.2273], ["As", 0.625, 0.875, 0.2273], ["As", 0.875, 0.625, 0.2273], ["In", 0.0, 0.25, 0.1818], ["In", 0.25, 0.0, 0.1818], ["In", 0.0, 0.75, 0.1818], ["In", 0.25, 0.5, 0.1818], ["In", 0.5, 0.25, 0.1818], ["In", 0.75, 0.0, 0.1818], ["In", 0.5, 0.75, 0.1818], ["In", 0.75, 0.5, 0.1818], ["As", 0.125, 0.125, 0.1364], ["As", 0.375, 0.375, 0.1364], ["As", 0.125, 0.625, 0.1364], ["As", 0.375, 0.875, 0.1364], ["As", 0.625, 0.125, 0.1364], ["As", 0.875, 0.375, 0.1364], ["As", 0.625, 0.625, 0.1364], ["As", 0.875, 0.875, 0.1364], ["In", 0.9937, 0.005, 0.0961], ["In", 0.2518, 0.2539, 0.0925], ["In", 0.9959, 0.5024, 0.0918], ["In", 0.2611, 0.7395, 0.0914], ["In", 0.5153, 0.9842, 0.0916], ["In", 0.7427, 0.2546, 0.0912], ["In", 0.4968, 0.4975, 0.087], ["In", 0.7497, 0.7475, 0.0877], ["As", 0.1316, 0.387, 0.0476], ["As", 0.3872, 0.1218, 0.0542], ["As", 0.11, 0.8635, 0.0584], ["As", 0.3662, 0.6175, 0.0382], ["As", 0.6173, 0.3626, 0.0396], ["As", 0.8718, 0.1244, 0.0515], ["As", 0.6218, 0.8646, 0.0377], ["As", 0.8782, 0.6197, 0.0409], ["In", 0.0254, 0.2323, 0.014], ["In", 0.2443, 0.9942, 0.0252], ["In", 0.9888, 0.7796, 0.002], ["In", 0.1766, 0.5467, 0.9946], ["In", 0.4759, 0.2312, 0.9964], ["In", 0.7669, 0.996, 0.0015], ["In", 0.5062, 0.7155, 0.9871], ["In", 0.7563, 0.4855, 0.9977], ["O", 0.2995, 0.2572, 0.4766], ["N", 0.1763, 0.5306, 0.7611], ["Ta", 0.2137, 0.2581, 0.8634], ["Ta", 0.5819, 0.5279, 0.9179], ["O", 0.0617, 0.0786, 0.6766], ["O", 0.1295, 0.798, 0.8414], ["O", 0.2344, 0.3373, 0.816], ["O", 0.527, 0.6076, 0.6018], ["Ta", 0.2686, 0.5149, 0.5208], ["O", 0.7087, 0.9311, 0.9128], ["Ta", 0.0764, 0.8589, 0.7386], ["O", 0.6222, 0.5469, 0.796], ["O", 0.8722, 0.3779, 0.6505], ["O", 0.3288, 0.1444, 0.8573], ["O", 0.8577, 0.1276, 0.637], ["O", 0.6394, 0.1613, 0.7445], ["Ta", 0.256, 0.492, 0.8069], ["Ta", 0.4141, 0.4751, 0.6877], ["O", 0.7479, 0.3549, 0.7622], ["Ta", 0.3696, 0.0661, 0.9034], ["N", 0.8752, 0.9265, 0.656], ["O", 0.132, 0.3042, 0.7187], ["O", 0.0648, 0.9309, 0.5209], ["Ta", 0.3677, 0.4245, 0.936], ["Ta", 0.9098, 0.0546, 0.6911], ["O", 0.2172, 0.898, 0.7512], ["O", 0.9896, 0.9803, 0.7348], ["O", 0.33, 0.3915, 0.722], ["O", 0.2557, 0.8165, 0.4985], ["Ta", 0.9203, 0.3241, 0.5284], ["O", 0.3891, 0.9981, 0.5053], ["O", 0.2539, 0.7238, 0.6346], ["O", 0.0013, 0.7795, 0.7774], ["N", 0.8665, 0.8743, 0.9745], ["O", 0.496, 0.7229, 0.7733], ["Ta", 0.979, 0.8174, 0.8333], ["Ta", 0.8341, 0.2271, 0.9365], ["O", 0.4873, 0.9788, 0.8876], ["Ta", 0.2541, 0.876, 0.6235], ["O", 0.9114, 0.7709, 0.5915], ["O", 0.1087, 0.344, 0.8926], ["Ta", 0.2281, 0.8263, 0.9496], ["O", 0.1013, 0.9203, 0.9547], ["Ta", 0.821, 0.8276, 0.9231], ["O", 0.4303, 0.1418, 0.9457], ["O", 0.191, 0.4289, 0.6013], ["N", 0.96, 0.4809, 0.5373], ["O", 0.3804, 0.4376, 0.5591], ["O", 0.7123, 0.511, 0.8853], ["O", 0.0812, 0.1794, 0.8382], ["O", 0.6868, 0.0958, 0.5809], ["O", 0.7905, 0.6531, 0.5413], ["Ta", 0.5436, 0.7659, 0.6052], ["O", 0.292, 0.7303, 0.9104], ["O", 0.7894, 0.2329, 0.5045], ["N", 0.8094, 0.297, 0.5728], ["O", 0.8868, 0.69, 0.8365], ["O", 0.4743, 0.0498, 0.7071], ["O", 0.7415, 0.1286, 0.9611], ["O", 0.8002, 0.3672, 0.9547], ["O", 0.2011, 0.1505, 0.9148], ["O", 0.8963, 0.6867, 0.6695], ["O", 0.2333, 0.5019, 0.9364], ["O", 0.6688, 0.0209, 0.6613], ["O", 0.0728, 0.7918, 0.6901], ["O", 0.3224, 0.6515, 0.8248], ["Ta", 0.9409, 0.8533, 0.5364], ["O", 0.8885, 0.2092, 0.7121], ["O", 0.0986, 0.8692, 0.6189], ["N", 0.6109, 0.8838, 0.7414], ["Ta", 0.2489, 0.9558, 0.5182], ["Ta", 0.0877, 0.0778, 0.9405], ["N", 0.6402, 0.6516, 0.4707], ["O", 0.1407, 0.1054, 0.9955], ["O", 0.8511, 0.2003, 0.8805], ["Ta", 0.9256, 0.6058, 0.5693], ["O", 0.4151, 0.8396, 0.6081], ["Ta", 0.1995, 0.5856, 0.6186], ["Ta", 0.6458, 0.6394, 0.5261], ["O", 0.5972, 0.4988, 0.5379], ["O", 0.9475, 0.9668, 0.823], ["O", 0.3252, 0.8657, 0.9883], ["O", 0.0368, 0.495, 0.9603], ["Ta", 0.5872, 0.8538, 0.8862], ["Ta", 0.1754, 0.4554, 0.7127], ["O", 0.0847, 0.658, 0.9014], ["O", 0.9344, 0.4963, 0.8813], ["O", 0.4086, 0.8337, 0.7095], ["O", 0.8639, 0.9631, 0.5702], ["O", 0.0601, 0.2667, 0.6457], ["O", 0.587, 0.7629, 0.66], ["Ta", 0.0756, 0.4942, 0.9065], ["O", 0.1844, 0.3891, 0.5199], ["Ta", 0.542, 0.7424, 0.7131], ["Ta", 0.673, 0.4937, 0.7451], ["O", 0.5898, 0.1582, 0.5051], ["Ta", 0.5361, 0.8731, 0.7936], ["O", 0.4132, 0.4868, 0.7975], ["O", 0.254, 0.6109, 0.5653], ["Ta", 0.6275, 0.0251, 0.7143], ["O", 0.2343, 0.197, 0.5606], ["Ta", 0.2082, 0.6798, 0.8663], ["Ta", 0.3488, 0.9693, 0.7249], ["Ta", 0.7616, 0.9838, 0.6121], ["O", 0.2757, 0.9494, 0.9146], ["Ta", 0.161, 0.2831, 0.6019], ["N", 0.976, 0.1906, 0.9553], ["O", 0.6462, 0.5897, 0.9653], ["O", 0.256, 0.9552, 0.574], ["O", 0.3276, 0.3422, 0.8912], ["O", 0.4685, 0.4173, 0.6387], ["Ta", 0.1807, 0.2265, 0.509], ["O", 0.5087, 0.5723, 0.8703], ["Ta", 0.7864, 0.208, 0.7541], ["O", 0.9352, 0.8483, 0.888], ["Ta", 0.967, 0.8054, 0.6434], ["O", 0.8033, 0.5065, 0.711], ["Ta", 0.8955, 0.5289, 0.6685], ["O", 0.3886, 0.5338, 0.4886], ["O", 0.5773, 0.3121, 0.5734], ["O", 0.9984, 0.0477, 0.895], ["O", 0.7138, 0.7392, 0.885], ["O", 0.2568, 0.2134, 0.6434], ["Ta", 0.4879, 0.6118, 0.8168], ["O", 0.5588, 0.4374, 0.7171], ["O", 0.2596, 0.1064, 0.7238], ["N", 0.1748, 0.5281, 0.8547], ["O", 0.6318, 0.9304, 0.8308], ["O", 0.9977, 0.7053, 0.5291], ["N", 0.8627, 0.8665, 0.4874], ["O", 0.5297, 0.7856, 0.9311], ["O", 0.5337, 0.3872, 0.9253], ["O", 0.3577, 0.35, 0.9827], ["O", 0.2769, 0.9582, 0.668], ["O", 0.051, 0.6149, 0.6122], ["O", 0.6554, 0.6428, 0.727], ["N", 0.2633, 0.5214, 0.6679], ["Ta", 0.9483, 0.1143, 0.8462], ["O", 0.1663, 0.5867, 0.4825], ["O", 0.4469, 0.6192, 0.7011], ["O", 0.6697, 0.8673, 0.6007], ["Ta", 0.6762, 0.2154, 0.5474], ["O", 0.4176, 0.9614, 0.7794], ["O", 0.5656, 0.7568, 0.547], ["Ta", 0.1709, 0.1817, 0.6883], ["O", 0.7902, 0.039, 0.7288], ["O", 0.143, 0.715, 0.979], ["Ta", 0.5083, 0.4506, 0.5845], ["O", 0.4405, 0.5658, 0.9444], ["O", 0.0386, 0.5022, 0.6872], ["O", 0.8603, 0.6685, 0.9309], ["O", 0.8586, 0.1652, 0.8005], ["Ta", 0.9087, 0.2648, 0.6168], ["O", 0.0296, 0.24, 0.4955], ["O", 0.8441, 0.5523, 0.613], ["O", 0.1804, 0.0752, 0.4891], ["N", 0.0223, 0.2724, 0.5725], ["O", 0.8888, 0.3958, 0.473], ["Ta", 0.8291, 0.6085, 0.8811], ["O", 0.5109, 0.7703, 0.8428]]}, "structure_after_r2scan": {"lattice_angstrom": [[12.219, 0.0, 0.0], [0.0, 12.219, 0.0], [0.0, 0.0, 33.6]], "sites_fractional": [["In", 0.9869, 0.9854, 0.4584], ["In", 0.2586, 0.2617, 0.4177], ["In", 0.9773, 0.544, 0.4801], ["In", 0.2277, 0.7128, 0.4507], ["In", 0.4866, 0.0526, 0.4669], ["In", 0.7856, 0.2827, 0.4427], ["In", 0.5179, 0.5467, 0.4502], ["In", 0.7563, 0.7776, 0.4516], ["As", 0.1095, 0.4014, 0.4094], ["As", 0.3972, 0.1166, 0.3991], ["As", 0.1205, 0.8697, 0.4112], ["As", 0.3767, 0.6367, 0.4022], ["As", 0.6226, 0.3873, 0.4109], ["As", 0.8893, 0.1243, 0.4076], ["As", 0.6146, 0.906, 0.4159], ["As", 0.8822, 0.6331, 0.414], ["In", 0.009, 0.2586, 0.3627], ["In", 0.2448, 0.9908, 0.3633], ["In", 0.9994, 0.7492, 0.3637], ["In", 0.2489, 0.5012, 0.362], ["In", 0.5144, 0.2624, 0.3606], ["In", 0.7503, 0.0039, 0.3652], ["In", 0.512, 0.7692, 0.3647], ["In", 0.7572, 0.5083, 0.3658], ["As", 0.125, 0.125, 0.3182], ["As", 0.375, 0.375, 0.3182], ["As", 0.125, 0.625, 0.3182], ["As", 0.375, 0.875, 0.3182], ["As", 0.625, 0.125, 0.3182], ["As", 0.875, 0.375, 0.3182], ["As", 0.625, 0.625, 0.3182], ["As", 0.875, 0.875, 0.3182], ["In", 0.0, 0.0, 0.2727], ["In", 0.25, 0.25, 0.2727], ["In", 0.0, 0.5, 0.2727], ["In", 0.25, 0.75, 0.2727], ["In", 0.5, 0.0, 0.2727], ["In", 0.75, 0.25, 0.2727], ["In", 0.5, 0.5, 0.2727], ["In", 0.75, 0.75, 0.2727], ["As", 0.125, 0.375, 0.2273], ["As", 0.375, 0.125, 0.2273], ["As", 0.125, 0.875, 0.2273], ["As", 0.375, 0.625, 0.2273], ["As", 0.625, 0.375, 0.2273], ["As", 0.875, 0.125, 0.2273], ["As", 0.625, 0.875, 0.2273], ["As", 0.875, 0.625, 0.2273], ["In", 0.0, 0.25, 0.1818], ["In", 0.25, 0.0, 0.1818], ["In", 0.0, 0.75, 0.1818], ["In", 0.25, 0.5, 0.1818], ["In", 0.5, 0.25, 0.1818], ["In", 0.75, 0.0, 0.1818], ["In", 0.5, 0.75, 0.1818], ["In", 0.75, 0.5, 0.1818], ["As", 0.125, 0.125, 0.1364], ["As", 0.375, 0.375, 0.1364], ["As", 0.125, 0.625, 0.1364], ["As", 0.375, 0.875, 0.1364], ["As", 0.625, 0.125, 0.1364], ["As", 0.875, 0.375, 0.1364], ["As", 0.625, 0.625, 0.1364], ["As", 0.875, 0.875, 0.1364], ["In", 0.9971, 0.0029, 0.096], ["In", 0.2569, 0.2472, 0.0916], ["In", 0.9986, 0.4987, 0.0917], ["In", 0.261, 0.7379, 0.0919], ["In", 0.5142, 0.9857, 0.0917], ["In", 0.7443, 0.2535, 0.091], ["In", 0.5005, 0.4951, 0.0868], ["In", 0.7467, 0.7476, 0.0873], ["As", 0.1276, 0.3731, 0.0473], ["As", 0.3876, 0.1152, 0.05], ["As", 0.1131, 0.8632, 0.0582], ["As", 0.3623, 0.6102, 0.0405], ["As", 0.6205, 0.3601, 0.0389], ["As", 0.8719, 0.1201, 0.0519], ["As", 0.6114, 0.8608, 0.0382], ["As", 0.8788, 0.6183, 0.0425], ["In", 0.0297, 0.2137, 0.0116], ["In", 0.2554, 0.9749, 0.0195], ["In", 0.9829, 0.7807, 0.0038], ["In", 0.1752, 0.5368, 0.9992], ["In", 0.4824, 0.2301, 0.9938], ["In", 0.7581, 0.9926, 0.0044], ["In", 0.4634, 0.7346, 0.9872], ["In", 0.7691, 0.4772, 0.9981], ["O", 0.2659, 0.2123, 0.4755], ["N", 0.1776, 0.5234, 0.7607], ["Ta", 0.2087, 0.2632, 0.8666], ["Ta", 0.5871, 0.5218, 0.9195], ["O", 0.0592, 0.0627, 0.6812], ["O", 0.1192, 0.8054, 0.8436], ["O", 0.2266, 0.344, 0.8187], ["O", 0.5389, 0.599, 0.595], ["Ta", 0.2566, 0.5001, 0.519], ["O", 0.6969, 0.9269, 0.913], ["Ta", 0.0697, 0.8515, 0.7405], ["O", 0.6231, 0.5334, 0.7948], ["O", 0.8921, 0.3658, 0.6457], ["O", 0.3227, 0.1475, 0.8583], ["O", 0.8574, 0.1134, 0.6366], ["O", 0.6336, 0.1529, 0.7462], ["Ta", 0.2531, 0.4942, 0.8078], ["Ta", 0.4145, 0.4678, 0.6858], ["O", 0.7467, 0.3463, 0.7613], ["Ta", 0.3531, 0.0652, 0.9045], ["N", 0.8653, 0.9152, 0.6583], ["O", 0.1331, 0.2919, 0.7165], ["O", 0.073, 0.8881, 0.5357], ["Ta", 0.3706, 0.4258, 0.9379], ["Ta", 0.9052, 0.0449, 0.6926], ["O", 0.2116, 0.8884, 0.7528], ["O", 0.9794, 0.9705, 0.7378], ["O", 0.332, 0.3823, 0.72], ["O", 0.2559, 0.8019, 0.5015], ["Ta", 0.9108, 0.3145, 0.5267], ["O", 0.3603, 0.9999, 0.5015], ["O", 0.2149, 0.7094, 0.6312], ["O", 0.9995, 0.7709, 0.7797], ["N", 0.8533, 0.869, 0.9768], ["O", 0.5025, 0.7128, 0.7734], ["Ta", 0.9672, 0.8191, 0.834], ["Ta", 0.8353, 0.2137, 0.9383], ["O", 0.4589, 0.962, 0.8892], ["Ta", 0.2435, 0.8617, 0.6252], ["O", 0.931, 0.7464, 0.5931], ["O", 0.11, 0.3602, 0.895], ["Ta", 0.1993, 0.7974, 0.9452], ["O", 0.0799, 0.8955, 0.9545], ["Ta", 0.811, 0.8249, 0.9251], ["O", 0.425, 0.1392, 0.9441], ["O", 0.1929, 0.4027, 0.6021], ["N", 0.9469, 0.4676, 0.54], ["O", 0.373, 0.4269, 0.5573], ["O", 0.716, 0.5018, 0.8843], ["O", 0.076, 0.1891, 0.8405], ["O", 0.686, 0.0857, 0.5805], ["O", 0.7674, 0.6502, 0.5493], ["Ta", 0.5378, 0.7565, 0.6053], ["O", 0.3058, 0.7584, 0.9028], ["O", 0.7756, 0.2299, 0.5019], ["N", 0.8085, 0.2782, 0.5716], ["O", 0.8695, 0.6952, 0.8356], ["O", 0.469, 0.0371, 0.7088], ["O", 0.735, 0.1244, 0.9636], ["O", 0.817, 0.3543, 0.9577], ["O", 0.1951, 0.1598, 0.9154], ["O", 0.8993, 0.6738, 0.6691], ["O", 0.2379, 0.5056, 0.9406], ["O", 0.6644, 0.0166, 0.6624], ["O", 0.0656, 0.7829, 0.6921], ["O", 0.3261, 0.6588, 0.8209], ["Ta", 0.9366, 0.8342, 0.5374], ["O", 0.8833, 0.1995, 0.7111], ["O", 0.0889, 0.8809, 0.6236], ["N", 0.6115, 0.8753, 0.7418], ["Ta", 0.2335, 0.939, 0.5213], ["Ta", 0.0957, 0.056, 0.9381], ["N", 0.6381, 0.6568, 0.4741], ["O", 0.1444, 0.0863, 0.9933], ["O", 0.8487, 0.1871, 0.8818], ["Ta", 0.905, 0.5883, 0.5728], ["O", 0.4019, 0.8103, 0.6142], ["Ta", 0.1833, 0.5608, 0.6184], ["Ta", 0.6273, 0.6381, 0.5292], ["O", 0.5784, 0.4909, 0.5304], ["O", 0.9382, 0.9662, 0.8221], ["O", 0.3165, 0.8385, 0.9815], ["O", 0.0364, 0.5056, 0.9611], ["Ta", 0.5752, 0.8507, 0.8875], ["Ta", 0.177, 0.4444, 0.7126], ["O", 0.12, 0.6815, 0.911], ["O", 0.9474, 0.5221, 0.8819], ["O", 0.4082, 0.8206, 0.7105], ["O", 0.8558, 0.9361, 0.5731], ["O", 0.061, 0.2333, 0.6422], ["O", 0.5872, 0.7455, 0.6598], ["Ta", 0.084, 0.5099, 0.9088], ["O", 0.1799, 0.3694, 0.5163], ["Ta", 0.5442, 0.7331, 0.7132], ["Ta", 0.6745, 0.4835, 0.7427], ["O", 0.5783, 0.1399, 0.5071], ["Ta", 0.5349, 0.864, 0.7942], ["O", 0.4084, 0.4823, 0.7986], ["O", 0.2347, 0.5889, 0.5656], ["Ta", 0.6223, 0.0184, 0.7154], ["O", 0.2276, 0.1693, 0.5586], ["Ta", 0.2223, 0.6982, 0.8611], ["Ta", 0.3438, 0.9543, 0.7259], ["Ta", 0.755, 0.9759, 0.6134], ["O", 0.2411, 0.9639, 0.9224], ["Ta", 0.1653, 0.2566, 0.6007], ["N", 0.9749, 0.1644, 0.9547], ["O", 0.6653, 0.5722, 0.9632], ["O", 0.262, 0.9387, 0.5766], ["O", 0.3263, 0.3468, 0.8929], ["O", 0.4685, 0.4185, 0.6356], ["Ta", 0.1515, 0.2068, 0.5103], ["O", 0.5107, 0.562, 0.87], ["Ta", 0.7825, 0.1985, 0.7539], ["O", 0.9237, 0.8481, 0.8888], ["Ta", 0.9648, 0.8013, 0.6459], ["O", 0.803, 0.49, 0.7072], ["Ta", 0.8987, 0.5172, 0.6661], ["O", 0.3756, 0.5231, 0.4868], ["O", 0.5754, 0.3036, 0.5709], ["O", 0.0092, 0.0387, 0.8917], ["O", 0.7031, 0.7322, 0.8881], ["O", 0.2601, 0.1948, 0.6433], ["Ta", 0.4945, 0.6008, 0.8166], ["O", 0.5603, 0.4275, 0.7151], ["O", 0.259, 0.0949, 0.7252], ["N", 0.1755, 0.5482, 0.8559], ["O", 0.6192, 0.9302, 0.8332], ["O", 0.9641, 0.6802, 0.5241], ["N", 0.8749, 0.8735, 0.4865], ["O", 0.5272, 0.7836, 0.9336], ["O", 0.5359, 0.3822, 0.9289], ["O", 0.3606, 0.349, 0.9842], ["O", 0.2726, 0.9416, 0.6705], ["O", 0.0293, 0.5642, 0.6144], ["O", 0.659, 0.6334, 0.7267], ["N", 0.2614, 0.5121, 0.6668], ["Ta", 0.9466, 0.1141, 0.8463], ["O", 0.1547, 0.5794, 0.4834], ["O", 0.4472, 0.6088, 0.7024], ["O", 0.6567, 0.8638, 0.6031], ["Ta", 0.6706, 0.2027, 0.5455], ["O", 0.4116, 0.9449, 0.781], ["O", 0.5496, 0.7634, 0.5469], ["Ta", 0.1717, 0.166, 0.6883], ["O", 0.7856, 0.0311, 0.7306], ["O", 0.1415, 0.7048, 0.9869], ["Ta", 0.5047, 0.4406, 0.5799], ["O", 0.4473, 0.5668, 0.9453], ["O", 0.0404, 0.4912, 0.6894], ["O", 0.8573, 0.6699, 0.9314], ["O", 0.8576, 0.1636, 0.8004], ["Ta", 0.9125, 0.2466, 0.6137], ["O", 0.0076, 0.2287, 0.4899], ["O", 0.8175, 0.5396, 0.6152], ["O", 0.1312, 0.0466, 0.4947], ["N", 0.0242, 0.2537, 0.5678], ["O", 0.8782, 0.3971, 0.4739], ["Ta", 0.8209, 0.6117, 0.8812], ["O", 0.5147, 0.7598, 0.8427]]}, "definitions": "The barrier for holes is the channel's valence edge less the insulator's, and that for electrons is the insulator's conduction edge less the channel's. By our own rule, the glass's valence edge passes over one filled level for every 20 anions, which in oxides usually puts it 0.2 to 0.7 eV under the highest, and with nitrogen can put it further. Its conduction edge passes over up to as many empty levels that are spread over fewer than ten atoms.", "run_times": ["r²SCAN and HSE06 on the channel's crystal in our DFT code (8 atoms): 52 s on 16 vCPUs (AMD EPYC).", "melt, quench and vibrations of the glass with PET-MAD, 6 runs (98 atoms): 808 to 2,066 s each on 4 vCPUs (AMD EPYC, Intel Xeon).", "r²SCAN relaxation of the glass in our DFT code, 6 runs (98 atoms): 106 to 384 s each on 16 vCPUs (AMD EPYC).", "levels of the glass in our DFT code, once with HSE06 and twice with dielectric-dependent PBE0, 6 runs (98 atoms): 179 to 394 s each on 16 vCPUs (AMD EPYC).", "melt and quench of the insulator on the channel with PET-MAD, 10 runs (248 atoms): 438 to 1,393 s each on 16 vCPUs (AMD EPYC, Intel Xeon).", "r²SCAN relaxation of the stack in our DFT code, 10 runs (248 atoms): 301 to 1,187 s each on 16 vCPUs (AMD EPYC, Intel Xeon)."]}